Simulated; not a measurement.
{"formula": "CsK2As", "space_group": "Fm-3m", "property": "band gap", "method": {"name": "HSE06, without phonons or spin–orbit coupling, but for the values that name the coupling", "program": "our DFT code", "known_error": "In our tests on 150 semiconductors to which it gave 1 to 4 eV, HSE06 missed the measured gap by 0.3 eV on average, and was up to about 1 eV too narrow in ionic ones."}, "notes": ["In our tests on 16 gaps under 4 eV, HSE06 with the coupling was 0.2 eV narrower than measured on average, and it can be 1 eV narrower in an ionic crystal."], "caution": "The crystal's structure or ground state is in some doubt; see the notes after the results.", "values": {"band_gap_eV": 1.73, "gap_type": "direct", "valence_top_at": "Γ", "conduction_bottom_at": "Γ", "least_direct_gap_eV": 1.73, "band_gap_with_spin_orbit_eV": 1.66}, "structure": {"cell": {"a": 8.183}, "sites": [["Cs", "4a", 0, 0, 0], ["K", "8c", 0.25, 0.25, 0.25], ["As", "4b", 0.5, 0.5, 0.5]], "relaxed_in": "r²SCAN+rVV10", "starting_structure": "a calculated one from the Alexandria database"}, "ground_state": {"method": "r²SCAN+rVV10", "program": "our DFT code", "energy_above_hull_meV_per_atom": 0, "band_gap_eV": 1.61, "magnetic_order": "none"}, "repeats": [{"of": "relaxation and ground state", "report": ["VASP relaxed CsK₂As again in r²SCAN+rVV10, from our DFT code's structure but with its own starting spins, with VASP's own PAW files and energies of the elements. Our DFT code's values are in brackets.", "It has space group Fm-3m, with a = 8.181 Å (8.183 Å).", "Formation energy: −0.480 eV per atom (−0.481).", "Volume: 34.22 Å³ per atom (34.25).", "Gap in HSE06: 1.74 eV (1.73).", "Gap in r²SCAN+rVV10: 1.62 eV (1.61).", "For the gap, VASP ran HSE06 on a coarse k-mesh. Its gap is corrected by the change in our DFT code's from that mesh to the ground state's, which is under 0.01 eV."], "run_times": {"this_calculation": ["The learned potential PET-OMat, finite-difference Hessian to precondition DFT's relaxation (4 atoms): 12 s on 4 vCPUs (AMD EPYC).", "Our DFT code, HSE06 single point with band energies (4 atoms, 16 k-points, bands at 1 k-point): 4 s on 16 vCPUs (AMD EPYC)."]}}, {"of": "a study of the band edges with spin–orbit coupling", "report": ["VASP calculated the crystal again in r²SCAN with spin–orbit coupling, self-consistently and with no atom moved. VASP's levels were taken at the k-points of our DFT code's edges. The bands without the coupling are our DFT code's.", "Band gap with the coupling: 1.58 eV, indirect, from X to Γ. At the conduction edge's k-point the direct gap is only 9.1 meV wider.", "Without the coupling, neither edge is a threefold level that lies clear of the other bands, so no split-off energy is given.", "The crystal has an inversion, which with time reversal keeps every level twofold, so no band's spins are split."]}], "notes_on_the_results": {"notes": ["The gap with spin–orbit coupling is HSE06's, less the 0.07 eV that the coupling takes from the gap in r²SCAN on this structure.", "The remaining notes are on the crystal's structure and ground state.", "Learned potentials relaxed some other structures of this formula and put them higher, and DFT didn't calculate them, so one may still be lower."]}, "run_times": {"this_property": ["Our DFT code, HSE06 single point (4 atoms, 4×4×4 k-mesh): 6 s on 16 vCPUs (AMD EPYC).", "Our DFT code, r²SCAN single point, 2 runs (4 atoms): 5 s (4×4×4 k-mesh) and 5 s (7×7×7 k-mesh) on 4 vCPUs.", "Our DFT code, r²SCAN single point with band energies, 6 runs (4 atoms, 4×4×4 k-mesh): from 4 s (bands at 12 k-points) to 6 s (bands at 33 k-points) on 4 vCPUs (Intel Xeon), summing to 28 s.", "Our DFT code, r²SCAN+SOC single point with band energies (4 atoms, 4×4×4 k-mesh, with a search for the band edges over many further k-points): 4 s on 16 vCPUs (AMD EPYC).", "Together these used 5.2 vCPU-minutes.", "Of these, the runs added for a study of the band edges with spin–orbit coupling (methods run: r²SCAN, r²SCAN+SOC) used 3.6 vCPU-minutes.", "A calculation may also rest on runs that weren't added for it."]}}